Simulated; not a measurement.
{"formula": "BaSrMnSe3", "space_group": "Pnma", "property": "relaxed structure and formation energy", "method": {"name": "r²SCAN+rVV10", "program": "dft"}, "notes": ["A learned potential took the relaxation's first steps, and DFT finished it. No distortion of lower symmetry was looked for, except any that an order of spins or orbitals brings, so the crystal may be unstable against one.", "The hull is built from a list of measured and predicted phases of these elements, in the same method. Most of those were relaxed by a learned potential and then loosely by DFT, which in a few left the potential's cell as it was.", "In our tests the cohesive energies of 22 transition metals missed by 0.4 eV per atom on average, and a compound carries its elements' errors in proportion.", "A label such as Se1 counts that element's sites, in the structure's order.", "Our list of phases has no other structure of this formula, so none was compared.", "Its gap is called direct or indirect in the zone of the magnetic cell, which is twice as large as the crystal's primitive cell and folds its bands.", "Without a U, the gap in r²SCAN+rVV10 of a compound with moments on an open d shell can be several times too narrow.", "r²SCAN+rVV10 can choose the wrong magnetic order, or give one to a crystal that really has none."], "structure": {"cell": {"a": 8.972, "b": 4.302, "c": 17.705}, "sites": [["Ba", "4c", 0.2396, 0.25, 0.0408], ["Sr", "4c", 0.0774, 0.25, 0.7821], ["Mn", "4c", 0.1286, 0.25, 0.3639], ["Se", "4c", 0.0048, 0.25, 0.6016], ["Se", "4c", 0.1854, 0.25, 0.226], ["Se", "4c", 0.3823, 0.25, 0.4206]], "relaxed_in": "r²SCAN+rVV10", "before_relaxation": {"source": "a calculated one from the Open Quantum Materials Database", "space_group": "Pnma", "cell": {"a": 9.028, "b": 4.366, "c": 17.818}, "sites": [["Ba", "4c", 0.2415, 0.25, 0.0399], ["Sr", "4c", 0.0809, 0.25, 0.7807], ["Mn", "4c", 0.1287, 0.25, 0.3634], ["Se", "4c", 0.0051, 0.25, 0.6022], ["Se", "4c", 0.1815, 0.25, 0.226], ["Se", "4c", 0.3805, 0.25, 0.4198]]}}, "values": {"formation_energy_eV_per_atom": -1.91, "energy_above_hull_meV_per_atom": 12, "cohesive_energy_eV_per_atom": 4.53, "band_gap_eV": 1.85, "gap_is_direct": true, "least_direct_gap_eV": 1.85, "density_g_per_cm3": 5.02, "volume_Å3_per_atom": 28.47, "magnetic_order": "antiferromagnetic", "kind_of_order_is_decided_in_this_method": true, "net_moment_μB_per_formula_unit": 0.0, "dimensions_of_bonding": 3, "is_polar": false, "nearest_neighbours_Å": {"Mn–Se": 2.49, "Sr–Se": 3.19, "Ba–Se": 3.22}, "neighbours": {"Ba": "7 Se at 3.22 to 3.47 Å", "Sr": "7 Se (4 at 3.19, 1 at 3.26 and 2 at 3.28 Å)", "Mn": "4 Se (2 at 2.49 and 2 at 2.54 Å) [MnSe₄ tetrahedron, angles 102 to 116°]", "Se1": "2 Mn at 2.54 Å (116° apart), 1 Sr at 3.26 Å and 3 Ba (2 at 3.32 and 1 at 3.47 Å)", "Se2": "1 Mn at 2.49 Å, 4 Sr at 3.19 Å and 1 Ba at 3.31 Å", "Se3": "1 Mn at 2.49 Å, 3 Ba (2 at 3.22 and 1 at 3.28 Å) and 2 Sr at 3.28 Å"}, "shortest_distances_of_other_pairs_Å": {"Sr–Mn": 3.7, "Ba–Mn": 3.88}, "lowest_mixture_of_other_formulas": [{"formula": "Ba2MnSe3", "space_group": "Pnma", "share_of_atoms": 0.5, "formation_energy_eV_per_atom": -1.942, "structure_is_from": "the Materials Project"}, {"formula": "SrSe", "space_group": "Fm-3m", "share_of_atoms": 0.333, "formation_energy_eV_per_atom": -2.388, "structure_is_from": "the Materials Project"}, {"formula": "MnSe", "space_group": "P6_3/mmc", "share_of_atoms": 0.167, "formation_energy_eV_per_atom": -0.93, "structure_is_from": "the Materials Project"}], "energy_above_that_mixture_meV_per_atom": 12}, "notes_on_the_results": {"notes": ["Through its 7 Se, Ba shares edges with 6 Ba, 5 Sr and 3 Mn, and corners with 3 Sr and 4 Mn. Through its 7 Se, Sr shares faces with 2 Sr, edges with 5 Ba, 2 Sr and 4 Mn, and corners with 3 Ba and 4 Sr. Through its 4 Se, Mn shares edges with 3 Ba and 4 Sr, and corners with 4 Ba and 2 Mn (Mn–Se–Mn 116°).", "The formation energy is relative to bcc Ba, fcc Sr (ferromagnetic in r²SCAN+rVV10, unlike the real metal; the moments lower that metal by about 8 meV per Sr atom), antiferromagnetic δ-Mn (lower in r²SCAN+rVV10 than its usual form) and trigonal Se.", "The relaxed crystal is itself among the listed phases, one from OQMD."], "on_the_method": {"known_error": "On compounds with a large volume per atom in our tests, it missed measured formation enthalpies by 0.06 eV per atom and volumes by 1.7% on average. Its competing phases and elements may have used any of our builds. Put on one zero, their energies agreed within 0.13 meV per atom in nine of ten, but about one magnetic run in fifty ended in another state."}}, "run_times": {"relaxation_and_ground_state": ["The learned potential PET-OMat, first guess at the structure, which DFT may not use (24 atoms): 8 s on 4 vCPUs (Intel Xeon).", "r²SCAN+rVV10 single point, 14 runs (spin-polarised): from 7 s (24 atoms, 16 k-points, light settings) to 60 s (48 atoms, 36 k-points) on 16 vCPUs (AMD EPYC), summing to 5.1 min.", "r²SCAN+rVV10 relaxation, 2 runs (spin-polarised, 5 steps): 27 s (24 atoms, 16 k-points) and 53 s (48 atoms, 8 k-points) on 16 vCPUs (AMD EPYC).", "r²SCAN+rVV10 single point with band energies, 2 runs (48 atoms, 36 k-points, spin-polarised): 76 s (bands at 5 k-points) and 2.4 min (bands at 34 k-points) on 16 vCPUs (AMD EPYC).", "Together these used 2.7 vCPU-hours."]}}